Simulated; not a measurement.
{"material": "amorphous Ti₃₀Nb₂₆Ta₂₄Hf₂₀ oxide", "nominal_atomic_percent": {"Hf": 6.15, "Nb": 8.0, "O": 69.23, "Ta": 7.38, "Ti": 9.23}, "how_its_cells_were_made": "The learned potential PET-MAD-S 1.6 cooled 6 melts of about 101 atoms (starting temperature 3000 to 4100 K) at 67 to 91 K/ps, with its pressure corrected to DFT's, to 45% of their starting temperature, and then to 300 K in a few ps. VASP, in r²SCAN+rVV10 without spin, then relaxed each glass's atoms and volume at 0 K. Springs kept the hot anions from pairing. So fast a quench leaves more disorder than a real glass has, and the composition may really crystallise or unmix.", "cell": "Number 6 of 6. One cell's values scatter about the glass's.", "atoms_in_the_cell": {"Hf": 6, "Nb": 9, "O": 72, "Ta": 7, "Ti": 10}, "structure": {"method": "A learned potential's quench, last relaxed in r²SCAN+rVV10 by our DFT code.", "cubic_cell_side_angstrom": 11.21, "positions_angstrom": {"Hf": [[7.01, 2.74, 1.95], [3.08, 7.72, 6.67], [6.34, 8.42, 1.59], [11.04, 8.76, 6.17], [0.52, 10.71, 3.09], [4.54, 11.09, 7.94]], "Nb": [[8.54, 3.06, 4.83], [1.84, 8.32, 9.54], [3.51, 5.25, 11.13], [5.51, 5.75, 5.85], [0.63, 0.73, 8.0], [1.44, 4.42, 7.61], [0.34, 6.62, 2.87], [6.46, 2.79, 7.98], [8.44, 11.07, 7.49]], "O": [[9.7, 0.0, 2.62], [0.36, 4.74, 3.36], [10.54, 9.81, 4.42], [3.89, 9.68, 6.55], [9.19, 6.32, 3.17], [6.83, 1.83, 0.24], [5.36, 0.22, 9.84], [6.43, 10.22, 0.52], [6.21, 6.81, 3.07], [3.29, 7.36, 8.83], [6.33, 11.18, 6.89], [5.21, 8.14, 11.02], [2.56, 2.98, 3.81], [1.28, 8.5, 7.74], [0.58, 10.78, 6.42], [4.94, 1.57, 5.06], [1.3, 9.08, 0.01], [4.78, 4.76, 4.27], [7.25, 6.21, 5.66], [9.55, 9.67, 7.21], [5.12, 5.7, 10.21], [8.53, 8.41, 4.89], [10.17, 2.27, 4.77], [4.22, 5.45, 1.6], [0.63, 10.83, 9.43], [5.07, 2.59, 2.43], [2.25, 6.64, 2.76], [5.05, 6.98, 7.25], [7.02, 4.55, 1.01], [2.64, 0.55, 7.31], [7.55, 4.23, 3.49], [0.67, 0.03, 1.1], [4.27, 8.2, 2.32], [2.14, 0.05, 4.14], [1.05, 3.3, 6.03], [4.88, 1.97, 8.12], [7.11, 6.93, 9.24], [5.56, 4.26, 6.88], [9.37, 4.67, 5.39], [0.12, 7.36, 9.76], [8.12, 8.99, 2.3], [5.29, 9.23, 8.8], [10.01, 7.07, 6.8], [7.4, 6.92, 0.77], [8.36, 0.02, 5.44], [1.83, 8.78, 5.37], [0.02, 4.96, 8.66], [9.16, 0.5, 11.19], [7.88, 10.24, 9.11], [6.93, 4.04, 9.31], [3.38, 3.44, 0.12], [9.98, 1.02, 7.75], [9.15, 5.23, 10.51], [2.59, 1.28, 10.41], [6.56, 10.36, 3.85], [2.61, 7.11, 0.05], [7.41, 1.75, 3.77], [10.93, 6.52, 1.12], [2.71, 4.3, 8.97], [7.58, 1.46, 8.84], [1.07, 2.49, 8.56], [3.37, 10.12, 0.83], [7.57, 2.52, 6.36], [1.02, 8.77, 2.51], [2.11, 5.9, 6.71], [0.4, 1.74, 2.82], [0.19, 2.47, 11.2], [9.12, 2.7, 1.8], [4.06, 7.0, 4.98], [11.01, 7.24, 4.57], [1.36, 4.83, 11.04], [3.06, 9.96, 9.54]], "Ta": [[8.61, 9.99, 3.8], [0.73, 3.09, 4.14], [7.37, 0.3, 10.52], [7.27, 5.5, 10.47], [10.99, 5.74, 10.5], [10.31, 1.46, 1.17], [9.13, 6.6, 5.26]], "Ti": [[7.61, 5.81, 2.43], [4.36, 2.92, 3.98], [2.36, 10.57, 5.78], [5.36, 7.46, 9.13], [1.82, 2.93, 10.33], [2.5, 8.42, 1.4], [4.75, 9.9, 10.65], [1.89, 10.95, 10.99], [6.5, 0.51, 5.0], [4.17, 6.54, 3.15]]}}, "density": {"method": "The volume that VASP's r²SCAN+rVV10 gave after the learned potential's quench.", "known_error": "It was 4% from the measured density (root mean square) in 45 oxide glasses and dense films.", "g_per_cm3": 5.66}, "thermal_conductivity": {"method": "Calculated by the harmonic theory of Allen and Feldman, in r²SCAN+rVV10 without spin, by our plane-wave PAW DFT code. That relaxed the cell's atoms again at its volume, to 0.003 eV/Å, and found its force constants by perturbation theory, at 500 eV and Γ. They were interpolated to 4×4×4 wavevectors, with the long-ranged forces of the Born charges. A mode's diffusivity sums its couplings to the others by the heat flux, and we gave that sum's delta function a Gaussian's standard deviation of 1.1 meV, which is four spacings of the lower half of the modes. The modes have Bose–Einstein statistics, and the structure is frozen at every temperature. Anharmonicity, the long free paths of sound waves, any electrons' heat and a film's interfaces are left out.", "known_error": "It usually reads low, and it failed its check on films. For about 55 bulk oxide glasses at room temperature, it gave a median 0.8 of the measured value, and 0.65 to 1.1 for eight in ten. About a quarter of those were measured as diffusivities, which we multiplied by our own heat capacities. For 19 oxide and nitride films the median was 0.8 too, but that range was 0.5 to 1.6, and it predicted the changes between one laboratory's films no better than assuming none. In–Zn and In–Ga–Zn oxides read 0.45 to 0.75, and no oxide of Hf or Zr could be checked. Other temperatures are nearly unchecked, and the cold values can be much lower still, as Si₃N₄'s was at 100 K.", "at_300_k_w_per_m_k": 0.749, "along_x_y_and_z_at_300_k_w_per_m_k": [0.717, 0.761, 0.769], "by_temperature_w_per_m_k": {"100 K": 0.367, "150 K": 0.51, "200 K": 0.615, "250 K": 0.692, "300 K": 0.749, "400 K": 0.822, "500 K": 0.865, "600 K": 0.891}}, "dielectric_response": {"method": "Perturbation theory in r²SCAN+rVV10 by our DFT code, on a shifted 2×2×2 mesh, with the ions' part from the harmonic modes at Γ. One soft mode can dominate that part in a cell.", "known_error": "These weren't themselves checked against measurements. In 356 oxide cells both constants were a median 2% above those of a method in VASP, whose static constant erred by about 25% against measured oxides. That one was 1.6 to 1.8 times too high for five of nine films with much La or Zr, and only 0.4 to 0.6 of the four highest measured constants, those of Nb₂O₅, SrTa₂O₆, LaLuO₃ and a bismuth borate.", "electronic_dielectric_constant": 4.55, "static_dielectric_constant": 21.3, "mean_born_charges_e": {"Hf": 5.51, "Nb": 5.98, "O": -2.53, "Ta": 6.72, "Ti": 4.86}}, "run_times": ["r²SCAN+rVV10 relaxation, perturbation theory with a field and Allen–Feldman sums in our DFT code (104 atoms): 579 s on 16 vCPUs (AMD EPYC)."]}